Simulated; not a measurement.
{"formula": "Hf2NiPdCu2Al2", "space_group": "P-4m2", "property": "Bader charges", "method": {"name": "r²SCAN, with Bader's analysis of the density", "program": "our DFT code", "known_error": "In our tests on over 100 crystals, our DFT code's and VASP's mean charges of an element differed by 0.01 e in the median, and by about 0.3 e at most, in perchlorates, where our DFT code's match a calculation with all the electrons."}, "notes": ["Sites are numbered by element in the order of the structure's list, and are given only where an element's atoms differ by 0.05 e or more.", "A Bader charge is not an oxidation state: in a salt it's usually smaller, and in an alloy it also counts how the atoms share the space.", "Our own script averages the atoms' charges, and gives any maximum of the density on a bond between two like atoms of a non-metal or metalloid to those atoms.", "Electrons between the atoms, as in an electride, count as an atom's unless the density has a maximum there.", "The values leave out spin–orbit coupling."], "structure": {"cell": {"a": 4.362, "c": 6.24}, "sites": [["Hf", "2g", 0, 0.5, 0.2376], ["Ni", "1a", 0, 0, 0], ["Pd", "1c", 0.5, 0.5, 0.5], ["Cu", "1b", 0.5, 0.5, 0], ["Cu", "1d", 0, 0, 0.5], ["Al", "2g", 0, 0.5, 0.7553]], "relaxed_in": "r²SCAN", "starting_structure": "a calculated one from the Open Quantum Materials Database"}, "values": {"mean_charges_e": {"Hf": 1.56, "Ni": -1.5, "Pd": -1.88, "Cu": -0.97, "Al": 1.09}, "charges_of_unlike_sites_e": {"Cu1": -1.07, "Cu2": -0.86}, "mean_basin_volumes_Å3": {"Hf": 13.3, "Ni": 17.8, "Pd": 22.1, "Cu": 16.1, "Al": 10.1}}, "ground_state": {"method": "r²SCAN", "program": "our DFT code", "energy_above_hull_meV_per_atom": 21, "magnetic_order": "none"}, "run_times": {"this_property": ["Our DFT code, r²SCAN single point with Bader charges (8 atoms, 720 k-points): 53 s on 4 vCPUs (AMD EPYC)."]}}